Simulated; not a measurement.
{"formula": "Zr2Pd2GaSb", "space_group": "I-42d", "property": "Bader charges", "method": {"name": "r²SCAN, with Bader's analysis of the density", "program": "our DFT code", "known_error": "In our tests on over 100 crystals, our DFT code's and VASP's mean charges of an element differed by 0.01 e in the median, and by about 0.3 e at most, in perchlorates, where our DFT code's match a calculation with all the electrons."}, "notes": ["A Bader charge is not an oxidation state: in a salt it's usually smaller, and in an alloy it also counts how the atoms share the space.", "Our own script averages the atoms' charges, and gives any maximum of the density on a bond between two like atoms of a non-metal or metalloid to those atoms.", "The values leave out spin–orbit coupling.", "The remaining notes are on the crystal's structure and ground state.", "In an intermetallic compound, boride, carbide or silicide of a transition metal, the gap in r²SCAN can be too wide as well as too narrow."], "structure": {"cell": {"a": 6.266, "c": 12.507}, "sites": [["Zr", "8c", 0, 0, 0.2441], ["Pd", "8d", 0.246, 0.25, 0.125], ["Ga", "4a", 0, 0, 0], ["Sb", "4b", 0, 0, 0.5]], "relaxed_in": "r²SCAN", "starting_structure": "a calculated one from the Open Quantum Materials Database"}, "values": {"mean_charges_e": {"Zr": 1.69, "Pd": -1.38, "Ga": -0.17, "Sb": -0.45}, "mean_basin_volumes_Å3": {"Zr": 15.2, "Pd": 22.8, "Ga": 19.9, "Sb": 26.9}}, "ground_state": {"method": "r²SCAN", "program": "our DFT code", "energy_above_hull_meV_per_atom": 0, "magnetic_order": "none"}, "run_times": {"this_property": ["Our DFT code, r²SCAN single point with Bader charges (12 atoms, 147 k-points): 29 s on 4 vCPUs (AMD EPYC)."]}}